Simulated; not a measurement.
{"material": "Cr(110) on InTaO₄(−111) (wolframite structure)", "family": "metal films on oxides and halides", "design": {"metal": "Cr(110)", "substrate": "InTaO4(-111)"}, "interface": "Cr(110) on InTaO₄(−111) (wolframite structure)", "metal_structure": "bcc", "model": "A clean film on a clean face, at 0 K. It is strained to a common cell with at least six of its atoms to a layer, and never to a smaller one or a multiple of that, even where the two lattices match, so it usually meets the face at many different sites. The work of adhesion is the work to part them, or twice the metal's surface energy if that is less. The contact angle follows from it by the Young–Dupré equation.", "method": "r²SCAN+rVV10 with PAW at 450 eV, in our DFT code. The learned potential PET-MAD searched for the face's reconstruction and the film's placing, and DFT relaxed the lowest that it found, with the ceramic's lower half held and the film's outer layers rigid. There is no dipole correction. Each material's crystal and surface energy, and an insulator's band edges, were calculated once beforehand, and aren't among this design's timed runs.", "check_against_measurements": {"summary": "The work of adhesion was compared with published wetting, mostly read at second hand (Harding 1970, Ogino 1973, Li 1992, Gladkikh 2015, and others). Nearly all is of liquid drops, whose works were divided by 0.78, the median ratio of the liquids' measured tensions to the calculated surface energies. On 46 pairs, changes were 0.73 J/m² off, against 0.84 for predicting none, but changes of substrate alone were no better than predicting none, and Fe, Co and Ni on silica came out about 1 J/m² too low. So the least change is supported only for a change of metal. A single contact angle, fitted to all pairs, does better, at 0.60. Pairs that reacted in the laboratory were left out, though some are allowed here, such as Ti on MgO. The angle was not scored, and the height and the barrier are unchecked. Three pairs that were found later, on Y₂O₃ and BaTiO₃, were missed by 0.4 to 0.6 J/m², and leave those figures nearly as they are. Only 16 of the listed crystals were compared, so the rest are unchecked, as are films of Sb, Bi and compounds.", "properties": {"work of adhesion": {"bar": "missed, with an error in a change of 0.73 J/m² where at most 0.45 was allowed, and 73% of signs right where 80% were needed", "least_change_taken_as_resolved": "0.8 J/m²"}}, "failed": {"a work of adhesion's change between two substrates": "an error in a change of 0.68 J/m², against a bar of 0.45 and 0.60 for predicting no change"}}, "known_limit": "The work to part is the strained film's, while the metal's surface energy is the unstrained one. The contact angle, the cap on the work of adhesion and any interface energy therefore mix the two, and may be biased where the strain changes the film's area by over 5%, as it does in this cell. The size of that bias wasn't calculated.", "warnings": ["This method makes chromium far too magnetic, with 2.4 to 2.8 μB inside test films and a lattice constant of 2.945 Å in our DFT code, and 2.7 μB and 2.950 Å for the crystal in VASP, against a measured 0.62 μB and 2.884 Å (as quoted by Harris-Lee et al. 2021, arXiv:2103.02532). Held nonmagnetic, in cells of other strains, its surface energy was a quarter higher, and its work to part about 0.1 J/m² higher on three oxides and 1.0 higher on one nitride. So its values needn't be real chromium's.", "The pair was screened for reactions by a potential with no spin, which can miss this metal's.", "There is no Hubbard U, and no spin unless the metal is a magnet, so electrons that pass to the oxide's cations are poorly described."], "work_of_adhesion_J_per_m2": 2.23, "work_to_part_J_per_m2": 2.23, "work_to_part_before_sides_relax_J_per_m2": 4.17, "work_to_part_by_PET_MAD_J_per_m2": 2.16, "given_back_as_sides_relax_J_per_m2": {"film": 0.11, "ceramic": 1.82}, "contact_angle_degrees": 107, "metal_surface_energy_J_per_m2": 3.13, "ceramic_surface_energy_mean_of_both_faces_J_per_m2": 1.31, "first_layer_above_highest_ceramic_atom_angstrom": 1.21, "first_layer_to_nearest_ceramic_atom": {"Cr–O": {"least_angstrom": 1.94, "mean_angstrom": 2.2, "film_atoms": 22, "film_atoms_near_the_least": 18, "near_means_within_angstrom": 0.35}, "Cr–Ta": {"least_angstrom": 2.76, "mean_angstrom": 3.39, "film_atoms": 22, "film_atoms_near_the_least": 8, "near_means_within_angstrom": 0.35}, "Cr–In": {"least_angstrom": 2.67, "mean_angstrom": 3.25, "film_atoms": 22, "film_atoms_near_the_least": 9, "near_means_within_angstrom": 0.35}}, "in_the_top_angstrom_of_a_cell_of_the_bare_face": "5 O, 1 In and 1 Ta", "area_angstrom2": 142.2, "film_principal_strains": [0.0582, -0.0038], "angle_as_laid_between_film_shortest_in_plane_bond_and_face_shortest_repeat_degrees": 45.1, "k_mesh": [2, 2, 1], "electron_barrier_with_HSE06_edges_eV": 1.41, "ceramic_HSE06_gap_on_its_mesh_eV": 5.46, "barrier_range_over_the_middle_atoms_eV": 1.29, "barrier_definition": "The bulk's HSE06 conduction edge, lined up on the electrostatic potential at the slab's middle atoms, less the slab's r²SCAN+rVV10 Fermi level. The range is the span of those atoms' line-ups. That span is between single sites of a thin, relaxed slab, and isn't the mean's error. In 173 test designs the innermost atoms alone moved the mean by at most about 0.25 eV.", "bulk_HSE06_and_r2SCAN_edges_seconds_on_16_CPUs": 35, "crystals": ["InTaO₄ is indexed in P2/c, with a = 4.831 Å, b = 5.777 Å, c = 5.155 Å, β = 91.3°, as DFT relaxed it. It started from the Crystallography Open Database's entry 4329321, which PET-MAD relaxed first."], "structure_relaxed_by_PET_MAD": {"cell_angstrom": [[10.245, 6.789, 0.0], [-10.708, 6.789, 0.0], [0.0, 0.0, 26.546]], "elements": ["O", "O", "O", "O", "O", "O", "O", "O", "O", "Ta", "Ta", "Ta", "In", "In", "In", "O", "O", "O", "O", "O", "O", "In", "In", "In", "Ta", "Ta", "Ta", "O", "O", "O", "O", "O", "O", "O", "O", "O", "O", "O", "O", "O", "O", "O", "O", "O", "O", "Ta", "Ta", "Ta", "In", "In", "In", "O", "O", "O", "O", "O", "O", "In", "In", "In", "Ta", "Ta", "Ta", "O", "O", "O", "O", "O", "O", "O", "O", "O", "O", "O", "O", "O", "O", "O", "O", "O", "O", "Ta", "Ta", "Ta", "In", "In", "In", "O", "O", "O", "O", "O", "O", "In", "In", "In", "Ta", "Ta", "Ta", "O", "O", "O", "O", "O", "O", "O", "O", "O", "Cr", "Cr", "Cr", "Cr", "Cr", "Cr", "Cr", "Cr", "Cr", "Cr", "Cr", "Cr", "Cr", "Cr", "Cr", "Cr", "Cr", "Cr", "Cr", "Cr", "Cr", "Cr", "Cr", "Cr", "Cr", "Cr", "Cr", "Cr", "Cr", "Cr", "Cr", "Cr", "Cr", "Cr", "Cr", "Cr", "Cr", "Cr", "Cr", "Cr", "Cr", "Cr", "Cr", "Cr", "Cr", "Cr", "Cr", "Cr", "Cr", "Cr", "Cr", "Cr", "Cr", "Cr", "Cr", "Cr", "Cr", "Cr", "Cr", "Cr", "Cr", "Cr", "Cr", "Cr", "Cr", "Cr", "Cr", "Cr", "Cr", "Cr", "Cr", "Cr", "Cr", "Cr", "Cr", "Cr", "Cr", "Cr", "Cr", "Cr", "Cr", "Cr", "Cr", "Cr", "Cr", "Cr", "Cr", "Cr"], "positions_angstrom": [[-4.501, 6.202, 5.5], [-1.24, 12.99, 5.5], [2.484, 6.202, 5.5], [-8.785, 6.276, 5.596], [5.184, 6.276, 5.596], [-1.801, 6.276, 5.596], [0.575, 8.324, 5.775], [-6.409, 8.324, 5.775], [7.56, 8.324, 5.775], [0.22, 11.937, 6.405], [3.943, 5.149, 6.405], [-3.041, 5.149, 6.405], [-1.413, 8.243, 6.328], [-8.397, 8.243, 6.328], [5.572, 8.243, 6.328], [3.486, 8.785, 6.345], [-3.498, 8.785, 6.345], [0.225, 1.997, 6.345], [-1.222, 10.464, 6.33], [2.502, 3.676, 6.33], [-4.482, 3.676, 6.33], [-6.489, 4.12, 6.86], [-3.228, 10.909, 6.86], [0.495, 4.12, 6.86], [1.973, 7.585, 6.675], [-5.012, 7.585, 6.675], [8.957, 7.585, 6.675], [1.641, 10.859, 7.223], [5.365, 4.07, 7.223], [-1.62, 4.07, 7.223], [-6.317, 6.115, 7.552], [7.652, 6.115, 7.552], [0.668, 6.115, 7.552], [-0.253, 13.048, 7.814], [3.471, 6.26, 7.814], [-3.514, 6.26, 7.814], [-1.19, 8.063, 8.457], [-8.175, 8.063, 8.457], [5.794, 8.063, 8.457], [1.603, 8.167, 8.598], [-5.382, 8.167, 8.598], [-1.658, 1.378, 8.598], [3.955, 10.223, 8.888], [-3.03, 10.223, 8.888], [0.694, 3.434, 8.888], [-6.748, 6.75, 9.385], [7.221, 6.75, 9.385], [0.236, 6.75, 9.385], [1.867, 10.125, 9.397], [-5.118, 10.125, 9.397], [-1.394, 3.337, 9.397], [-0.217, 10.619, 9.545], [3.507, 3.83, 9.545], [-3.477, 3.83, 9.545], [-8.157, 5.528, 9.686], [5.812, 5.528, 9.686], [-1.172, 5.528, 9.686], [-0.038, 12.842, 9.866], [3.687, 6.026, 9.846], [-3.305, 6.019, 9.849], [-1.601, 9.385, 9.829], [2.133, 2.602, 9.831], [5.388, 9.394, 9.83], [-5.357, 5.957, 10.352], [8.611, 5.977, 10.409], [1.626, 5.98, 10.431], [-2.996, 7.956, 10.651], [0.671, 1.26, 10.72], [3.92, 7.998, 10.657], [-0.198, 8.143, 10.736], [-7.252, 8.124, 10.793], [6.724, 8.11, 10.82], [1.972, 9.914, 11.577], [-4.914, 9.829, 11.499], [-1.215, 3.249, 11.612], [-2.014, 9.922, 11.769], [1.69, 3.305, 11.709], [4.876, 10.055, 11.689], [0.208, 12.22, 11.903], [3.943, 5.397, 11.884], [-3.095, 5.357, 11.88], [3.484, 8.743, 12.357], [-3.506, 8.604, 12.405], [0.18, 2.112, 12.367], [-5.095, 5.157, 12.704], [-1.83, 11.92, 12.678], [1.882, 5.283, 12.623], [-7.181, 5.711, 12.253], [6.746, 5.638, 12.346], [-0.291, 5.921, 12.481], [2.171, 7.49, 12.954], [-4.893, 7.385, 12.787], [9.228, 7.53, 12.925], [0.038, 8.115, 12.788], [-7.011, 7.853, 12.855], [6.974, 7.72, 12.879], [1.649, 11.478, 12.821], [5.313, 4.51, 12.77], [-1.683, 4.773, 12.933], [-2.398, 7.595, 13.798], [-9.472, 8.301, 13.976], [4.684, 7.946, 13.644], [0.177, 10.797, 14.089], [3.928, 3.485, 13.807], [-2.802, 3.22, 13.935], [2.94, 10.13, 13.902], [-4.021, 9.922, 13.816], [-0.02, 3.719, 13.869], [7.819, 12.932, 15.241], [4.958, 13.376, 15.207], [4.206, 9.172, 15.235], [1.972, 13.949, 15.144], [1.18, 9.509, 15.194], [0.063, 18.896, 15.188], [-0.779, 14.426, 15.135], [-1.426, 10.461, 15.224], [-3.567, 15.413, 15.352], [5.949, 17.87, 15.359], [3.058, 18.453, 15.139], [9.592, 14.713, 15.276], [6.955, 15.478, 15.267], [6.294, 11.137, 15.133], [3.839, 15.887, 15.3], [3.323, 11.626, 15.232], [2.211, 7.0, 15.089], [0.939, 16.556, 15.26], [0.383, 12.283, 15.299], [-1.848, 17.113, 15.326], [-2.567, 12.845, 15.287], [-5.603, 13.402, 15.149], [8.268, 15.056, 17.131], [5.371, 15.642, 17.046], [4.611, 11.292, 17.071], [2.514, 16.224, 17.017], [1.77, 11.894, 17.069], [11.151, 14.314, 17.03], [-0.327, 16.806, 17.096], [-1.174, 12.537, 17.114], [7.484, 10.738, 17.145], [-4.084, 13.191, 17.086], [-6.948, 13.759, 16.985], [9.297, 12.521, 17.064], [6.402, 13.192, 17.041], [-5.069, 15.659, 17.042], [3.563, 13.743, 17.057], [2.761, 9.385, 17.033], [1.474, 18.677, 17.053], [0.673, 14.372, 17.108], [-0.102, 10.044, 17.097], [-2.181, 14.995, 17.071], [-2.964, 10.711, 17.133], [4.393, 18.098, 17.076], [7.876, 12.842, 18.963], [4.997, 13.46, 18.963], [4.192, 9.14, 18.963], [2.119, 14.077, 18.963], [1.314, 9.757, 18.963], [0.046, 19.014, 18.963], [-0.759, 14.694, 18.963], [-1.564, 10.374, 18.963], [-3.638, 15.311, 18.963], [5.802, 17.78, 18.963], [2.924, 18.397, 18.963], [9.717, 14.694, 18.964], [6.839, 15.311, 18.964], [6.034, 10.991, 18.964], [3.961, 15.928, 18.964], [3.156, 11.608, 18.964], [2.35, 7.288, 18.964], [1.082, 16.545, 18.964], [0.277, 12.225, 18.964], [-1.796, 17.162, 18.964], [-2.601, 12.842, 18.964], [-5.479, 13.46, 18.964], [8.278, 15.002, 21.046], [5.4, 15.62, 21.046], [4.595, 11.3, 21.046], [2.522, 16.237, 21.046], [1.716, 11.917, 21.046], [11.156, 14.385, 21.046], [-0.357, 16.854, 21.046], [-1.162, 12.534, 21.046], [7.473, 10.683, 21.046], [-4.04, 13.151, 21.046], [-6.919, 13.768, 21.046], [9.315, 12.534, 21.046], [6.436, 13.151, 21.046], [-5.077, 15.62, 21.046], [3.558, 13.768, 21.046], [2.753, 9.448, 21.046], [1.485, 18.705, 21.046], [0.68, 14.385, 21.046], [-0.125, 10.065, 21.046], [-2.198, 15.002, 21.046], [-3.004, 10.683, 21.046], [4.363, 18.088, 21.046]]}, "structure_relaxed_by_DFT": {"cell_angstrom": [[10.245, 6.789, 0.0], [-10.708, 6.789, 0.0], [0.0, 0.0, 26.546]], "elements": ["O", "O", "O", "O", "O", "O", "O", "O", "O", "Ta", "Ta", "Ta", "In", "In", "In", "O", "O", "O", "O", "O", "O", "In", "In", "In", "Ta", "Ta", "Ta", "O", "O", "O", "O", "O", "O", "O", "O", "O", "O", "O", "O", "O", "O", "O", "O", "O", "O", "Ta", "Ta", "Ta", "In", "In", "In", "O", "O", "O", "O", "O", "O", "In", "In", "In", "Ta", "Ta", "Ta", "O", "O", "O", "O", "O", "O", "O", "O", "O", "O", "O", "O", "O", "O", "O", "O", "O", "O", "Ta", "Ta", "Ta", "In", "In", "In", "O", "O", "O", "O", "O", "O", "In", "In", "In", "Ta", "Ta", "Ta", "O", "O", "O", "O", "O", "O", "O", "O", "O", "Cr", "Cr", "Cr", "Cr", "Cr", "Cr", "Cr", "Cr", "Cr", "Cr", "Cr", "Cr", "Cr", "Cr", "Cr", "Cr", "Cr", "Cr", "Cr", "Cr", "Cr", "Cr", "Cr", "Cr", "Cr", "Cr", "Cr", "Cr", "Cr", "Cr", "Cr", "Cr", "Cr", "Cr", "Cr", "Cr", "Cr", "Cr", "Cr", "Cr", "Cr", "Cr", "Cr", "Cr", "Cr", "Cr", "Cr", "Cr", "Cr", "Cr", "Cr", "Cr", "Cr", "Cr", "Cr", "Cr", "Cr", "Cr", "Cr", "Cr", "Cr", "Cr", "Cr", "Cr", "Cr", "Cr", "Cr", "Cr", "Cr", "Cr", "Cr", "Cr", "Cr", "Cr", "Cr", "Cr", "Cr", "Cr", "Cr", "Cr", "Cr", "Cr", "Cr", "Cr", "Cr", "Cr", "Cr", "Cr"], "positions_angstrom": [[-4.501, 6.202, 5.5], [-1.24, 12.99, 5.5], [2.484, 6.202, 5.5], [-8.785, 6.276, 5.596], [5.184, 6.276, 5.596], [-1.801, 6.276, 5.596], [0.575, 8.324, 5.775], [-6.409, 8.324, 5.775], [7.56, 8.324, 5.775], [0.22, 11.937, 6.405], [3.943, 5.149, 6.405], [-3.041, 5.149, 6.405], [-1.413, 8.243, 6.328], [-8.397, 8.243, 6.328], [5.572, 8.243, 6.328], [3.486, 8.785, 6.345], [-3.498, 8.785, 6.345], [0.225, 1.997, 6.345], [-1.222, 10.464, 6.33], [2.502, 3.676, 6.33], [-4.482, 3.676, 6.33], [-6.489, 4.12, 6.86], [-3.228, 10.909, 6.86], [0.495, 4.12, 6.86], [1.973, 7.585, 6.675], [-5.012, 7.585, 6.675], [8.957, 7.585, 6.675], [1.641, 10.859, 7.223], [5.365, 4.07, 7.223], [-1.62, 4.07, 7.223], [-6.317, 6.115, 7.552], [7.652, 6.115, 7.552], [0.668, 6.115, 7.552], [-0.253, 13.048, 7.814], [3.471, 6.26, 7.814], [-3.514, 6.26, 7.814], [-1.19, 8.063, 8.457], [-8.175, 8.063, 8.457], [5.794, 8.063, 8.457], [1.603, 8.167, 8.598], [-5.382, 8.167, 8.598], [-1.658, 1.378, 8.598], [3.955, 10.223, 8.888], [-3.03, 10.223, 8.888], [0.694, 3.434, 8.888], [-6.748, 6.75, 9.385], [7.221, 6.75, 9.385], [0.236, 6.75, 9.385], [1.867, 10.125, 9.397], [-5.118, 10.125, 9.397], [-1.394, 3.337, 9.397], [-0.217, 10.619, 9.545], [3.507, 3.83, 9.545], [-3.477, 3.83, 9.545], [-8.157, 5.528, 9.686], [5.812, 5.528, 9.686], [-1.172, 5.528, 9.686], [-0.041, 12.83, 9.89], [3.682, 6.022, 9.878], [-3.313, 6.005, 9.876], [-1.605, 9.385, 9.849], [2.124, 2.599, 9.846], [5.38, 9.402, 9.852], [-5.374, 5.894, 10.275], [8.605, 5.963, 10.364], [1.622, 5.98, 10.43], [-2.939, 7.934, 10.617], [0.724, 1.227, 10.681], [3.945, 7.997, 10.656], [-0.189, 8.13, 10.744], [-7.24, 8.12, 10.789], [6.724, 8.104, 10.809], [2.002, 9.901, 11.551], [-4.905, 9.847, 11.488], [-1.219, 3.166, 11.561], [-2.038, 9.93, 11.744], [1.683, 3.291, 11.686], [4.894, 10.076, 11.688], [0.2, 12.178, 11.919], [3.945, 5.386, 11.918], [-3.114, 5.262, 11.882], [3.517, 8.733, 12.385], [-3.498, 8.559, 12.384], [0.214, 2.026, 12.382], [-5.086, 5.189, 12.795], [-1.81, 11.89, 12.793], [1.893, 5.239, 12.708], [-7.199, 5.759, 12.329], [6.758, 5.634, 12.364], [-0.333, 5.835, 12.453], [2.18, 7.505, 12.944], [-4.92, 7.367, 12.427], [9.211, 7.477, 12.75], [-0.022, 8.022, 12.869], [-6.926, 7.874, 12.878], [7.038, 7.713, 12.881], [1.66, 11.407, 12.767], [5.337, 4.482, 12.742], [-1.66, 4.628, 12.848], [-2.624, 7.476, 13.747], [-9.385, 8.21, 13.894], [4.741, 7.938, 13.648], [0.342, 10.738, 14.113], [4.022, 3.389, 13.819], [-2.856, 3.098, 14.005], [3.036, 10.12, 13.874], [-3.992, 9.839, 13.85], [-0.102, 3.535, 13.839], [7.855, 12.895, 15.277], [4.97, 13.386, 15.368], [4.278, 9.106, 15.286], [2.065, 13.88, 15.261], [1.24, 9.515, 15.37], [0.01, 18.852, 15.254], [-0.701, 14.428, 15.285], [-1.511, 10.375, 15.324], [-3.574, 15.262, 15.441], [5.895, 17.797, 15.42], [3.025, 18.281, 15.227], [9.723, 14.58, 15.486], [6.865, 15.325, 15.328], [6.192, 10.987, 15.246], [3.896, 15.774, 15.369], [3.246, 11.539, 15.339], [2.284, 7.029, 15.128], [1.064, 16.463, 15.278], [0.374, 12.144, 15.448], [-1.899, 17.182, 15.399], [-2.597, 12.815, 15.369], [-5.489, 13.36, 15.208], [8.276, 14.932, 17.426], [5.402, 15.535, 17.395], [4.621, 11.188, 17.387], [2.518, 16.13, 17.367], [1.751, 11.801, 17.404], [11.188, 14.239, 17.39], [-0.35, 16.759, 17.388], [-1.152, 12.452, 17.422], [7.48, 10.624, 17.437], [-4.039, 13.088, 17.402], [-6.914, 13.657, 17.326], [9.322, 12.436, 17.406], [6.446, 13.087, 17.386], [-5.059, 15.534, 17.38], [3.564, 13.667, 17.394], [2.779, 9.315, 17.379], [1.496, 18.593, 17.341], [0.69, 14.286, 17.404], [-0.108, 9.953, 17.436], [-2.169, 14.923, 17.397], [-2.981, 10.596, 17.419], [4.38, 18.002, 17.378], [7.888, 12.746, 19.46], [5.009, 13.363, 19.46], [4.204, 9.043, 19.46], [2.131, 13.98, 19.46], [1.326, 9.66, 19.46], [0.058, 18.917, 19.46], [-0.747, 14.597, 19.46], [-1.552, 10.277, 19.46], [-3.626, 15.214, 19.46], [5.814, 17.683, 19.46], [2.936, 18.3, 19.46], [9.729, 14.597, 19.46], [6.851, 15.214, 19.46], [6.046, 10.894, 19.46], [3.973, 15.832, 19.46], [3.168, 11.512, 19.46], [2.362, 7.192, 19.46], [1.094, 16.449, 19.46], [0.289, 12.129, 19.46], [-1.784, 17.066, 19.46], [-2.589, 12.746, 19.46], [-5.467, 13.363, 19.46], [8.29, 14.906, 21.542], [5.412, 15.523, 21.542], [4.607, 11.203, 21.542], [2.534, 16.14, 21.542], [1.728, 11.82, 21.542], [11.168, 14.289, 21.542], [-0.345, 16.757, 21.542], [-1.15, 12.437, 21.542], [7.485, 10.586, 21.542], [-4.028, 13.054, 21.542], [-6.906, 13.672, 21.542], [9.327, 12.437, 21.542], [6.448, 13.054, 21.542], [-5.065, 15.523, 21.542], [3.57, 13.672, 21.542], [2.765, 9.352, 21.542], [1.497, 18.609, 21.542], [0.692, 14.289, 21.542], [-0.113, 9.969, 21.542], [-2.186, 14.906, 21.542], [-2.992, 10.586, 21.542], [4.375, 17.992, 21.542]]}, "notes_on_the_results": {"warnings": ["The ceramic's top, from which the height is taken, is at its highest O, and 0.35 Å above the bare face's. Of the atoms in its outer 1 Å, 7 of 15 O have risen by 0.11 to 0.46 Å, 2 of 5 In have risen by 0.40 to 0.41 Å, 5 of 15 O have sunk by 0.15 to 0.59 Å and 1 of 3 Ta has sunk by 0.11 Å. The rest have kept their heights within 0.1 Å."]}, "run_times": ["search of a film's placings with PET-MAD (196 atoms): 247 s on 16 vCPUs (AMD EPYC).", "r²SCAN+rVV10 relaxation of a slab in our DFT code (196 atoms): 1,137 s on 60 vCPUs (AMD EPYC).", "r²SCAN+rVV10 relaxation of a slab in our DFT code, 7 runs (88 to 108 atoms): 75 to 829 s each on 16 vCPUs (AMD EPYC, Intel Xeon).", "r²SCAN+rVV10 levels of a slab in our DFT code (196 atoms): 161 s on 60 vCPUs (AMD EPYC)."]}